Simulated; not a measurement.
{"formula": "Ba3Ga3TaSi2O14", "space_group": "P321", "property": "large polarons", "method": {"name": "r²SCAN, by Fröhlich's model and Feynman's solution of it, from the band masses, the Born charges and the vibrations at Γ", "program": "dft", "known_error": "In our tests on six simple semiconductors and halides, the electrons' coupling lay within 20% of the value that follows from measurements in five (listed by Devreese, arXiv:cond-mat/0004497) and was half of it in CuCl (whose measured phonon we took from memory), and holes, edges of d or f bands and compounds of Pb, Bi or Po weren't tested."}, "notes": ["Spin–orbit coupling is left out. Where an edge is made of the levels of Ta, other than s levels, it can change that carrier's mass severalfold, and the other values change with the mass.", "Masses are in electron masses, at the polar phonons' energy from each band edge, and α is the Fröhlich coupling. The model leaves out short-range forces, which can trap a carrier whatever its α.", "Here k is in the reciprocal vectors of the cell that is given.", "The remaining notes are on the crystal's structure and ground state.", "In a wide-gap oxide of Ti, V, Nb, Ta, Mo or W, the gap in r²SCAN is typically 0 to 15% below the measured edge of absorption, by our tests."], "values": {"electron_frohlich_coupling": 2.97, "electron_polaron_binding_meV": 173, "electron_polaron_mass_m_e": 1.3, "hole_frohlich_coupling": 8.43, "hole_polaron_binding_meV": null, "hole_polaron_mass_m_e": null, "mean_longitudinal_polar_phonon_meV": 56}, "structure": {"cell": {"a": 8.538, "c": 5.195}, "sites": [["Ba", "3e", 0.4311, 0, 0], ["Ga", "3f", 0.7441, 0, 0.5], ["Ta", "1a", 0, 0, 0], ["Si", "2d", "1/3", "2/3", 0.4808], ["O", "2d", "1/3", "2/3", 0.7878], ["O", "6g", 0.1074, 0.2171, 0.7741], ["O", "6g", 0.176, 0.7014, 0.3553]], "relaxed_in": "r²SCAN", "starting_structure": "a measured one from the Crystallography Open Database"}, "ground_state": {"method": "r²SCAN", "program": "dft", "energy_above_hull_meV_per_atom": 0, "magnetic_order": "none"}, "notes_on_the_results": {"notes": ["ε∞ is 3.31 and ε₀ is 11.9, and 1/ε∞ − 1/ε₀, as a mean over directions, is 0.218. The longitudinal polar modes that screen most lie between 23 and 118 meV. One mean stands for them only roughly.", "Electrons, at Γ: the conductivity mass is 0.69, and α uses ⟨√m⟩² = 0.69. Summed over the polar modes, α is 2.97, and with a mean phonon of 56 meV the length √(ħ/2mω) is 10.0 Å. The polaron is bound by 173 meV, and its mass is 1.3.", "Holes, at K: the conductivity mass is 4.5, and α uses ⟨√m⟩² = 5.6. Summed over the polar modes, α is 8.43, and with a mean phonon of 56 meV the length √(ħ/2mω) is 3.5 Å. The polaron is bound by 587 meV, and its mass is 380. With the band's anisotropy, the coupling adds to the polaron's mass, to first order, as α = 12.49 would in a round band. By direction and band, the masses run from about 1.4 to 17 or more, so one mass stands for them only roughly. The polaron's binding and mass count as no value, since so strongly coupled a carrier may well trap itself and hop, which a large polaron's model doesn't describe. Another valley at a point near k = (0, 0.02, 0.31), 0.05 eV further from the gap, is left out.", "Each band within 0.12 eV of an edge is calculated out to 0.4 Å⁻¹ from it, and interpolated smoothly between the calculated directions. The conductivity mass is from the carriers' mean squared speed in those bands, by Boltzmann's weights. Their kT is set to two fifths of the phonons' energy, so that a parabolic band's current would be carried at that energy.", "For the coupling and the range of masses, a band is taken as a parabola in each direction, which understates α and the polaron's mass where it flattens further out. Where it doesn't reach the phonons' energy, the parabola is fitted where it comes nearest to that, and is rough. In the coupling, a split-off band counts by its Boltzmann factor at 300 K, or is left out if it's over 0.04 eV away and flat in some direction. A polaron's mass is the conductivity mass times the factor that Feynman's whole solution gives for the ellipsoid that best fits its band."]}, "run_times": {"this_property": ["r²SCAN DFPT Γ-point phonons, permittivity and Born charges with their ground state (23 atoms, 36 k-points, further k-points of its own for the field's response): 76 s on 16 vCPUs (AMD EPYC).", "r²SCAN single point with band energies, 2 runs (23 atoms, 36 k-points): 18 s (bands at 56 k-points) and 18 s (bands at 71 k-points) on 16 vCPUs (AMD EPYC).", "r²SCAN single point with band energies, 4 runs (23 atoms, 36 k-points): from 16 s (bands at 1 k-point) to 25 s (bands at 15 k-points) on 4 vCPUs (AMD EPYC), summing to 80 s.", "Together these used 35 vCPU-minutes."]}}